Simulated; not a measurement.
{"formula": "OsAl2", "space_group": "I4/mmm", "property": "an error bar on a formation energy", "method": {"name": "BEEF-vdW's ensemble, starting from the crystal as relaxed in r²SCAN", "program": "VASP 6.6.1", "settings": {"compare": "elements"}, "run_in": "BEEF-vdW", "as_run": ["Energies in BEEF-vdW, by VASP. Each spread is one standard deviation over its ensemble of functionals, with the structures and densities held.", "The crystal was relaxed again in BEEF-vdW, without spin, as its ground state had no moments, and its volume grew by 2.1%."], "by_quantity": ["formation energy: BEEF-vdW, with its ensemble's spread"], "in_general": "The crystal, its elements and competing phases are relaxed in BEEF-vdW, which has an ensemble of variants (Wellendorff et al., 2012). All variants are GGAs with the same dispersion, so their spread misses shared errors. Of our 124 nonmagnetic compounds, 65% had a measured enthalpy within one spread. BEEF-vdW's formation enthalpies averaged 0.18 eV per atom too shallow for insulators, 0.12 for carbides, nitrides and borides, and about right for intermetallics. VASP gives the energies, their parts, forces and stresses, and ASE makes the ensemble's members from the parts. Our own scripts step the structures to their minima, take differences between phases, and work out the members' spread and shares."}, "notes": ["Energies in BEEF-vdW, by VASP. Each spread is one standard deviation over its ensemble of functionals, with the structures and densities held.", "It wasn't set against any competing phase."], "values": {"formation_energy_in_BEEF-vdW_in_eV_per_atom": -0.562, "spread_of_the_formation_energy_over_BEEF-vdW's_ensemble_in_eV_per_atom": 0.075}, "structure": {"cell": {"a": 3.157, "c": 8.31}, "sites": [["Os", "2a", 0, 0, 0], ["Al", "4e", 0, 0, 0.3387]], "relaxed_in": "r²SCAN", "starting_structure": "a calculated one from the Materials Project"}, "notes_on_the_results": {"notes": ["The crystal was relaxed again in BEEF-vdW, without spin, as its ground state had no moments, and its volume grew by 2.1%.", "Formation energy: −0.562 eV per atom, with a spread of 0.075, from hcp Os (space group P6_3/mmc) and fcc Al (space group Fm-3m)."], "on_the_method": {"uncertainty_of_the_calculation": {"formation energy": "0.08 eV per atom"}}}, "run_times": {"this_calculation": ["VASP, BEEF-vdW single point, 2 runs (3 atoms): 10 s (128 k-points, light settings) and 17 s (512 k-points) on 16 vCPUs (Intel Xeon).", "The learned potential PET-OMat, finite-difference Hessian to precondition DFT's relaxation (3 atoms): 13 s on 4 vCPUs (AMD EPYC).", "VASP, BEEF-vdW relaxation (3 atoms, 243 k-points, 3 steps): 27 s on 16 vCPUs (Intel Xeon).", "VASP, BEEF-vdW single point with its error ensemble, 3 runs: from 14 s (3 atoms, 512 k-points) to 30 s (2 atoms, 4,332 k-points) on 16 vCPUs, summing to 60 s.", "Together these used 31 vCPU-minutes."]}}